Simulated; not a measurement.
{"formula": "YRh2Si2", "space_group": "I4/mmm", "property": "surface energy and work function", "of": {"face": "(0 0 1)", "terminations": ["Y, with Si at 1.22 Å beneath it as cut", "Si, with 2 Rh at 1.27 Å beneath it as cut"]}, "method": {"name": "r²SCAN on a slab", "program": "dft", "known_error": "In our r²SCAN tests, work functions were 0.2 eV too low on average and up to 0.7 (37 faces of 16 crystals), and five elements' mean surface energies within 21% of measurement; compounds' are untested."}, "notes": ["The surface stress is rough: in our test on one face of a metal, it went from 0.8 to 1.9 N/m with the mesh and the thickness.", "The cut breaks 24.5 Y–Rh (3.21 Å), 24.5 Y–Si (3.11 Å) and 6.1 Si–Si (2.44 Å) bonds per nm², for the two new faces together.", "The slab's two sides differ, so its energy and stress are their means, and any pair of numbers is in the order of the terminations.", "The slab is bare and stoichiometric. A learned potential (PET-OMat) chose its cut and starting positions, from which r²SCAN relaxed it, with its middle held. A reconstruction may have been missed, and no other thickness was tried."], "values": {"mean_surface_energy_J_per_m2": 1.68, "work_function_eV": [2.79, 4.69], "mean_tensile_surface_stress_averaged_over_directions_N_per_m": 0.0, "outer_atoms_move_out_from_slab_middle_A": [{"Y": -0.28}, {"Si": -0.17}]}, "structure": {"cell": {"a": 4.039, "c": 9.961}, "sites": [["Y", "2a", 0, 0, 0], ["Rh", "4d", 0, 0.5, 0.25], ["Si", "4e", 0, 0, 0.3774]], "relaxed_in": "r²SCAN", "starting_structure": "a calculated one from the Materials Project", "slab": {"atoms": 15, "thickness_A": 14.9, "surface_cell": {"a": 4.04, "b": 4.04, "gamma": 90.0}}}, "ground_state": {"method": "r²SCAN", "program": "dft", "energy_above_hull_meV_per_atom": 0, "magnetic_order": "none"}, "notes_on_the_results": {"notes": ["Another cut of this face gives 1.75 J/m²."]}, "run_times": {"this_property": ["The learned potential PET-OMat, first guess at the structure, which DFT may not use (5 atoms): 10 s on 4 vCPUs (AMD EPYC).", "The learned potential PET-OMat, screening and relaxations of candidate slabs, 3 runs (at most 112 atoms): from 33 s (1 face) to 96 s (13 faces) on 16 vCPUs, summing to 2.8 min.", "r²SCAN relaxation in a fixed cell, 5 runs (cell with vacuum): from 11 s (15 atoms, 81 k-points, 5 steps) to 49 s (40 atoms, 36 k-points, 7 steps) on 16 vCPUs (AMD EPYC), summing to 2.9 min.", "r²SCAN single point, 4 runs: from 18 s (5 atoms, 14×14×14 k-mesh) to 81 s (5 atoms, 2,548 k-points) on 4 vCPUs (AMD EPYC), summing to 3.0 min.", "r²SCAN single point, 6 runs: from 14 s (10 atoms, 1,512 k-points) to 93 s (20 atoms, 196 k-points, cell with vacuum) on 16 vCPUs, summing to 4.2 min.", "Together these used 2.9 vCPU-hours.", "These runs were for 5 cuts of its faces together."]}}